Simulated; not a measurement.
{"formula": "Y3Pt4Ge4", "space_group": "Immm", "property": "optical response and colour of a metal", "method": {"name": "r²SCAN", "program": "dft", "known_error": "In our tests on 21 metals, its reflectance near 633 nm missed the measured one by 4 percentage points in the median, but by 19 to 28 in copper, TiN and AuAl₂, and in an earlier test by 38 in VN."}, "notes": ["The spectrum is that of independent particles, without local fields or spin–orbit coupling. The free electrons' damping isn't calculated, but taken as 0.1 eV. The transitions between bands are smeared by 0.1 eV, and their lifetimes, which would smooth peaks and dips, are left out.", "A reflectance is a flat surface's at normal incidence, and the colour is that of its mirror reflection in daylight. They and ε are means over polarisations. The film is free-standing and has that mean ε, and the sunlight is AM1.5G. The sphere is far smaller than the wavelength, and a value for a range is a mean over photon energy.", "The lowest plasmon is taken as the first energy at which ε₁ rises through zero with an ε₂ under 2, or under 5 if that zero is sharp. The strongest peak of energy loss can lie far higher. Over 8 eV ε₁ often grazes zero, so the plasmon can be many eV wide, and another zero could have counted. Its energy hasn't been tested against measurement."], "structure": {"cell": {"a": 4.179, "b": 7.081, "c": 13.822}, "sites": [["Y", "2a", 0, 0, 0], ["Y", "4j", 0.5, 0, 0.3744], ["Pt", "8l", 0, 0.2984, 0.3267], ["Ge", "4h", 0, 0.1867, 0.5], ["Ge", "4i", 0, 0, 0.2204]], "relaxed_in": "r²SCAN", "starting_structure": "a calculated one from the Alexandria database"}, "values": {"unscreened_plasma_energy_of_free_electrons_eV": 2.93, "least_unscreened_plasma_energy_over_polarisations_eV": 2.29, "polarisation_of_plasmon_and_onset": "along a", "lowest_plasmon_eV": 15.75, "interband_onset_eV": null, "reflectance_percent": {"450 nm": 46, "550 nm": 48, "633 nm": 49, "650 nm": 48}, "permittivity_at_633_nm": {"ε1": 13, "ε2": 20}, "interband_ε2": {"0.5 eV": 18, "0.75 eV": 17, "1 eV": 14, "1.25 eV": 12, "1.5 eV": 14, "2 eV": 20, "3 eV": 16, "5 eV": 8.6}, "colour_CIELAB": {"L*": 75, "a*": 0, "b*": 3, "C*": 3}, "sunlight_absorbed_by_an_opaque_piece_percent": 53, "daylight_through_a_10_nm_film_percent": 23, "width_of_hyperbolic_range_eV": 0.0, "absorption_of_a_small_sphere_in_water_um2_per_um3": {"400 to 700 nm": 11, "700 to 1350 nm": 4.3}, "mean_interband_ε2_from_800_to_2500_nm": 15}, "ground_state": {"method": "r²SCAN", "program": "dft", "energy_above_hull_meV_per_atom": 46, "magnetic_order": "none"}, "notes_on_the_results": {"notes": ["The free electrons' plasma energy is 2.93 eV (3.5 along a, 2.3 along b and 2.8 along c). The plasmon is given for light polarised along a, where the crystal conducts best. That polarisation's ε₁ first rises through zero at 0.74 eV, but with an ε₂ of 19 that is too damped to count as a plasmon. The lowest zero that is sharp, or has little loss, is the plasmon at 15.75 eV.", "Up to 8 eV, the mean ε₂ of the transitions between bands has a local peak of 20 at 2.1 eV. For light polarised along a, the ε₂ of the transitions between bands is already over 1 at 0.3 eV, the lowest energy that is looked at, so no onset is given. A clear window, in which it stays under 1 just above the plasmon, is looked for only where the plasmon lies under 5 eV.", "At 633 nm, depending on the polarisation, it reflects 50% along a, 49% along b and 47% along c, a contrast of 3 points.", "The absorption of a small sphere of it in water has no strong, clear peak between 0.5 and 5 eV, but rises to 53 μm² per μm³ by 5 eV. The sphere's plasmon needs ε₁ near −3.5 and a small ε₂.", "From 3.48 eV to 5.88 eV, ε₁ is negative for one polarisation and positive for another, and that is the widest of several such stretches. But to count as hyperbolic it has to be larger in size than ε₂ in both, and no such range is 0.05 eV wide. Within that stretch it comes nearest at 4.72 eV, where ε is 1.3 + 8.6i along a, 0.07 + 8.5i along b and −1.6 + 9.9i along c."]}, "run_times": {"this_property": ["r²SCAN single point with independent-particle optics (11 atoms, 288 k-points, 144-point k-mesh for the optics, 177 bands, k·p interpolation between the k-points): 2.3 min on 4 vCPUs (AMD EPYC)."]}}